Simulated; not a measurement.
{"formula": "K4OIBr", "space_group": "I4mm", "property": "spin–orbit splittings at the band edges", "method": {"name": "r²SCAN with spin–orbit coupling", "program": "dft", "known_error": "In our tests on 11 semiconductors with no atom heavier than tellurium, r²SCAN's split-off energies were typically 5% under the measured ones (in Carrier and Wei, arXiv:cond-mat/0403409), while its gaps are usually too narrow, and its spin splittings have had only one test against measurement (Sakano et al., arXiv:1205.3005)."}, "notes": ["The bands, and so the gap, were made self-consistent with spin–orbit coupling, with no atom moved.", "The remaining notes are on the crystal's structure and ground state.", "The gap in r²SCAN+rVV10 is typically 20 to 30% too narrow, by our tests."], "structure": {"cell": {"a": 5.156, "c": 16.876}, "sites": [["K", "2a", 0, 0, 0], ["K", "2a", 0, 0, 0.3025], ["K", "4b", 0, 0.5, 0.1456], ["O", "2a", 0, 0, 0.1502], ["I", "2a", 0, 0, 0.7966], ["Br", "2a", 0, 0, 0.5066]], "relaxed_in": "r²SCAN+rVV10", "starting_structure": "a calculated one from the Open Quantum Materials Database"}, "values": {"r²SCAN_gap_without_the_coupling_eV": 1.62, "r²SCAN_gap_with_the_coupling_eV": 1.61, "valence_top_at": "Γ", "conduction_bottom_at": "Γ", "valence_spin_splitting_meV": 0, "valence_spin_splitting_coefficient_α_eV_Å": "under 0.05", "conduction_spin_splitting_meV": 0, "conduction_spin_splitting_coefficient_α_eV_Å": "under 0.05"}, "ground_state": {"method": "r²SCAN+rVV10", "program": "dft", "energy_above_hull_meV_per_atom": 8, "magnetic_order": "none"}, "notes_on_the_results": {"notes": ["Without the coupling, neither edge is a threefold level that lies clear of the other bands, so no split-off energy is given.", "Spins at the valence edge: the band's two branches lie within 1 meV of each other. Near Γ they have no splitting that is linear in k, or one with a coefficient under 0.05 eV Å.", "Spins at the conduction edge: the band's two branches lie within 1 meV of each other. Near Γ they have no splitting that is linear in k, or one with a coefficient under 0.05 eV Å. The fit gives about 0.022, which is too small to be resolved here."]}, "run_times": {"this_property": ["r²SCAN single point, 2 runs (7 atoms): 10 s (75 k-points) and 15 s (200 k-points) on 4 vCPUs (Intel Xeon).", "r²SCAN single point with band energies, 2 runs (7 atoms, 75 k-points): 10 s (bands at 4 k-points) and 23 s (bands at 49 k-points) on 4 vCPUs (Intel Xeon).", "r²SCAN+SOC single point with band energies (7 atoms, 75 k-points, with a search for the band edges over many further k-points): 17 s on 16 vCPUs (Intel Xeon).", "Together these used 8.4 vCPU-minutes."]}}